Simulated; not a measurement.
{"formula": "LaRhGa4", "space_group": "Cmcm", "property": "optical response and colour of a metal", "method": {"name": "r²SCAN", "program": "dft", "known_error": "In our tests on 21 metals, its reflectance near 633 nm missed the measured one by 4 percentage points in the median, but by 19 to 28 in copper, TiN and AuAl₂, and in an earlier test by 38 in VN."}, "notes": ["The spectrum is that of independent particles, without local fields or spin–orbit coupling. The free electrons' damping isn't calculated, but taken as 0.1 eV. The transitions between bands are smeared by 0.1 eV, and their lifetimes, which would smooth peaks and dips, are left out.", "A reflectance is a flat surface's at normal incidence, and the colour is that of its mirror reflection in daylight. They and ε are means over polarisations. The film is free-standing and has that mean ε, and the sunlight is AM1.5G. The sphere is far smaller than the wavelength, and a value for a range is a mean over photon energy.", "r²SCAN misplaces the f levels of La, so the transitions from or to them are unreliable.", "The lowest plasmon is taken as the first energy at which ε₁ rises through zero with an ε₂ under 2, or under 5 if that zero is sharp. The strongest peak of energy loss can lie far higher. Over 8 eV ε₁ often grazes zero, so the plasmon can be many eV wide, and another zero could have counted. Its energy hasn't been tested against measurement."], "values": {"unscreened_plasma_energy_of_free_electrons_eV": 4.45, "least_unscreened_plasma_energy_over_polarisations_eV": 3.1, "polarisation_of_plasmon_and_onset": "along a", "lowest_plasmon_eV": 13.81, "interband_onset_eV": null, "reflectance_percent": {"450 nm": 58, "550 nm": 60, "633 nm": 64, "650 nm": 65}, "permittivity_at_633_nm": {"ε1": -8.0, "ε2": 23}, "interband_ε2": {"0.5 eV": 57, "0.75 eV": 59, "1 eV": 46, "1.25 eV": 38, "1.5 eV": 32, "2 eV": 22, "3 eV": 12, "5 eV": 8.1}, "plasmonic_quality_−ε1/ε2_at_633_nm": 0.35, "colour_CIELAB": {"L*": 82, "a*": 1, "b*": 3, "C*": 3}, "sunlight_absorbed_by_an_opaque_piece_percent": 35, "daylight_through_a_10_nm_film_percent": 21, "width_of_hyperbolic_range_eV": 0.0, "absorption_of_a_small_sphere_in_water_um2_per_um3": {"400 to 700 nm": 16, "700 to 1350 nm": 3.9}, "mean_interband_ε2_from_800_to_2500_nm": 46}, "structure": {"cell": {"a": 4.296, "b": 16.123, "c": 6.607}, "sites": [["La", "4c", 0, 0.3842, 0.25], ["Rh", "4c", 0, 0.7216, 0.25], ["Ga", "4a", 0, 0, 0], ["Ga", "4c", 0, 0.5719, 0.25], ["Ga", "8f", 0, 0.1864, 0.0536]], "relaxed_in": "r²SCAN", "starting_structure": "a calculated one from the Alexandria database"}, "ground_state": {"method": "r²SCAN", "program": "dft", "energy_above_hull_meV_per_atom": 44, "magnetic_order": "none"}, "notes_on_the_results": {"notes": ["The free electrons' plasma energy is 4.45 eV (5.6 along a, 3.1 along b and 4.3 along c). The plasmon is given for light polarised along a, where the crystal conducts best. With the transitions between bands, the lowest plasmon lies at 13.81 eV, where that polarisation's ε₁ rises through zero and ε₂, with the free electrons' part, is 0.57.", "For light polarised along a, the ε₂ of the transitions between bands is already over 1 at 0.3 eV, the lowest energy that is looked at, so no onset is given. A clear window, in which it stays under 1 just above the plasmon, is looked for only where the plasmon lies under 5 eV.", "At 633 nm, depending on the polarisation, it reflects 65% along a, 62% along b and 65% along c, a contrast of 3 points.", "The absorption of a small sphere of it in water has no strong, clear peak between 0.5 and 5 eV, but rises to 64 μm² per μm³ by 5 eV. The sphere's plasmon needs ε₁ near −3.5 and a small ε₂.", "From 0.39 eV to 1.18 eV, ε₁ is negative for one polarisation and positive for another. But to count as hyperbolic it has to be larger in size than ε₂ in both, and no such range is 0.05 eV wide. Within that stretch it comes nearest at 0.56 eV, where ε is −78 + 72i along a, 25 + 64i along b and −16 + 72i along c."]}, "run_times": {"this_property": ["r²SCAN single point with independent-particle optics (12 atoms, 320 k-points, 80-point k-mesh for the optics, 183 bands, k·p interpolation between the k-points): 3.0 min on 4 vCPUs (AMD EPYC)."]}}